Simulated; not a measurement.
{"formula": "GaMoSbO6", "space_group": "P4_2nm", "property": "dielectric response", "method": {"name": "r²SCAN finite displacements for the vibrations and the Born charges, by forces and Berry phases, and HSE06 perturbation theory for the electronic permittivity, at 0 K, in its magnetic order and averaged over that order's domains", "program": "dft", "known_error": "In our tests of this method on magnetic insulators in which HSE06 gave a value, most of them with a U, the electronic permittivity was typically 5% from the measured one (12 crystals, whose mean errors reached 10%), and the static one typically 7% (15, many measured at room temperature, whose mean errors reached 21%), but no tested crystal had a moment on a 4d or 5d metal."}, "notes": ["Perturbation theory here doesn't take r²SCAN with spin, so the electronic permittivity is HSE06's, on the same structure.", "The indices and the reflectance, at normal incidence, hold well below the gap and above the vibrations, and the polarisability is by Clausius and Mossotti's relation. A single permittivity is a mean over directions, and the single index and the reflectance follow from the mean electronic permittivity. The principal indices are listed lowest first, and the birefringence is their spread.", "Tensors have x along a and y in the plane of a and b, and a Born tensor is that of the atom at its site's listed position, with a row for each direction of the field. An element's sites are numbered in the structure's order.", "The listed frequencies are harmonic, at Γ and transverse, with each degenerate set given once. Stability away from Γ wasn't calculated.", "The static permittivity is for a cell that keeps its shape, so it leaves out any part from a piezoelectric strain.", "The values leave out spin–orbit coupling.", "The remaining notes are on the crystal's structure and ground state.", "r²SCAN can choose the wrong magnetic order, or give one to a crystal that really has none."], "caution": "Some of these results are doubtful; see the notes after them.", "values": {"static_permittivity": 15.0, "electronic_permittivity": 4.82, "ionic_permittivity": 10.2, "refractive_index": 2.2, "principal_refractive_indices": [2.144, 2.144, 2.296], "birefringence": 0.152, "reflectance_below_the_gap": 0.14, "electronic_polarisability_Å3_per_formula_unit": 13.3, "static_permittivity_tensor": [[15.7, 0, 0], [0, 15.7, 0], [0, 0, 13.5]], "electronic_permittivity_tensor": [[4.6, 0, 0], [0, 4.6, 0], [0, 0, 5.27]], "born_charges_e": [{"site": "Ga", "mean": 3.61, "tensor": [[3.53, -0.35, 0], [-0.35, 3.53, 0], [0, 0, 3.77]]}, {"site": "Mo", "mean": 5.01, "tensor": [[4.8, -1.06, 0], [-1.06, 4.8, 0], [0, 0, 5.41]]}, {"site": "Sb", "mean": 5.21, "tensor": [[5.14, -0.48, 0], [-0.48, 5.14, 0], [0, 0, 5.34]]}, {"site": "O1", "mean": -2.4, "tensor": [[-2.66, -1.33, -0.18], [-1.33, -2.66, -0.18], [-0.05, -0.05, -1.88]]}, {"site": "O2", "mean": -2.33, "tensor": [[-2.2, -0.85, 0.43], [-0.85, -2.2, 0.43], [0.51, 0.51, -2.61]]}, {"site": "O3", "mean": -2.18, "tensor": [[-1.88, -0.61, -0.34], [-0.61, -1.88, -0.34], [-0.32, -0.32, -2.78]]}], "infrared_active_frequencies_cm-1": [117, 139, 226, 240, 274, 282, 284, 300, 313, 318, 424, 433, 472, 491, 536, 540, 571, 573, 607, 623, 702, 736], "permittivity_that_each_adds": [0.0, 0.12, 0.8, 0.31, 2.37, 0.52, 0.11, 0.05, 1.26, 0.04, 0.22, 2.56, 0.48, 0.0, 0.35, 0.02, 0.06, 0.01, 0.84, 0.01, 0.01, 0.0], "other_optical_frequencies_cm-1": [140, 173, 232, 258, 258, 273, 354, 375, 408, 520, 582, 617, 663, 675, 757], "highest_polar_longitudinal_frequency_cm-1": 764}, "structure": {"cell": {"a": 4.621, "c": 9.297}, "sites": [["Ga", "2a", 0, 0, 0], ["Mo", "2a", 0, 0, 0.3324], ["Sb", "2a", 0, 0, 0.6658], ["O", "4c", 0.194, 0.194, 0.8331], ["O", "4c", 0.1958, 0.1958, 0.1629], ["O", "4c", 0.1976, 0.1976, 0.5016]], "relaxed_in": "r²SCAN", "starting_structure": "a calculated one from the Alexandria database"}, "ground_state": {"method": "r²SCAN", "program": "dft", "energy_above_hull_meV_per_atom": 60, "magnetic_order": "antiferromagnetic"}, "notes_on_the_results": {"notes": ["Of the 10.2 that the ions add to the mean permittivity, 2.56 comes from the vibration at 433 cm⁻¹ (kinetic energy 74% O and 17% Mo), 2.37 from that at 274 cm⁻¹ (79% O and 19% Mo) and 1.26 from that at 313 cm⁻¹ (42% O, 30% Sb, 14% Ga and 14% Mo). The lowest vibration that adds 0.1 or more is at 139 cm⁻¹ (52% Ga and 41% Mo), and adds 0.12. The polar vibrations' mean frequency, weighted by what each adds and taken over inverse squares, is 316 cm⁻¹.", "The lowest optical vibration's kinetic energy is 62% Sb, 15% Mo and 13% Ga, and the highest one's 100% O.", "Where the gap without exact exchange is narrow or closed, as it is here, HSE06's electronic permittivity can be far off.", "For comparison, the crystal was relaxed again and calculated wholly in PBEsol, with a U of 4.38 eV on Mo. Its volume there is 0.5% larger. Its gap on the k-mesh is then 1.58 eV. That gives a mean electronic permittivity of 5.39 and a static one of 15.1, with the lowest vibration at 112 cm⁻¹. That relaxation, and any run in PBEsol with phonons or Berry phases, count in this record's times, but not in its values.", "The remaining notes are on the crystal's structure and ground state.", "In its magnetic order, a distortion strains the crystal by up to 0.6% and shifts atoms by up to 0.02 Å, which is averaged out in the structure that is given.", "Without a U, the gap in r²SCAN of a compound with moments on an open d shell can be several times too narrow."]}, "run_times": {"this_property": ["r²SCAN finite-difference Γ-point phonons with their ground state (36 atoms, 90 k-points, spin-polarised): 40 min on 16 vCPUs (AMD EPYC).", "r²SCAN single point with Berry-phase polarisation, 55 runs (36 atoms, 128 k-points, spin-polarised): 47 s to 3.0 min each on 16 vCPUs (AMD EPYC), summing to 1.8 h.", "HSE06 single point (36 atoms, 24 k-points, spin-polarised): 93 s on 16 vCPUs (AMD EPYC).", "HSE06 DFPT permittivity and Born charges with their ground state (36 atoms, 24 k-points, further k-points of its own for the field's response, spin-polarised): 13 min on 32 vCPUs (AMD EPYC).", "PBEsol+U single point, 2 runs (36 atoms, 24 k-points, spin-polarised): 37 to 49 s each on 4 vCPUs (AMD EPYC).", "PBEsol+U single point (36 atoms, 90 k-points, spin-polarised): 41 s on 16 vCPUs (AMD EPYC).", "PBEsol+U search for the lowest filling of the orbitals (36 atoms, 8 k-points, spin-polarised, light settings): 3.6 min on 4 vCPUs (AMD EPYC).", "PBEsol+U relaxation (36 atoms, 24 k-points, spin-polarised, 7 steps): 38 s on 16 vCPUs (AMD EPYC).", "PBEsol+U single point with band energies, 2 runs (36 atoms, 90 k-points, spin-polarised): 41 s (bands at 10 k-points) and 75 s (bands at 67 k-points) on 16 vCPUs (AMD EPYC).", "PBEsol+U DFPT Γ-point phonons, permittivity and Born charges with their ground state (36 atoms, 32 k-points, further k-points of its own for the field's response, spin-polarised): 7.9 min on 16 vCPUs (AMD EPYC).", "Together these used 50 vCPU-hours."]}}